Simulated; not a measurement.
{"title": "Selective deposition: RuCp₂ [bis(cyclopentadienyl)ruthenium] on a layer of the inhibitor butanal on bare Ru(0001)", "layer": {"each_molecule_binds_by": "butanal → C₄H₇O* + ½ H₂", "molecules_in_the_full_cell": 6, "molecules_per_nm2": 3.8, "note": "The layer is taken as given here, whether or not it would form and last at a process's temperature."}, "notation": "A star marks what is bound to the surface, and an inhibitor's group is written as its formula in square brackets.", "series": [{"series": "Selective deposition: RuCp₂ [bis(cyclopentadienyl)ruthenium] on a layer of butanal on each surface", "what_changes": "the surface"}, {"series": "Selective deposition: each precursor on a layer of butanal on bare Ru(0001)", "what_changes": "the precursor"}, {"series": "Selective deposition: RuCp₂ [bis(cyclopentadienyl)ruthenium] on a layer of each inhibitor on bare Ru(0001)", "what_changes": "the inhibitor"}], "method": {"slab": "The slab was cut from the bulk crystal, with 4 atomic layers. The lowest 2 are held at the bulk's places. Its pattern was then repeated in a wider cell. Learned potentials proposed the layer's packing. For this record DFT relaxed all but the 50 held atoms of the slab's 172 (Ru₁₀₀C₂₄H₄₂O₆), in a periodic cell of 13.49 by 13.49 Å at 120° (1.57 nm²) that is 27.5 Å high. Those atoms and that height are the full layer's.", "dft": "Plane-wave PAW DFT, with a cutoff of 540 eV (around which the plane waves fade out), a 2×2 mesh of k-points shifted from Γ by 0.5 and 0.5 of a step, Gaussian smearing of 0.2 eV and a dipole correction. Each gas is one molecule in a box, at the same cutoff. Structures were converged on r²SCAN+rVV10's own forces, to 0.05 eV/Å, or at worst 0.1, unless a doubt says otherwise, by our optimiser, in which a learned potential only chooses the next point. Each energy is then a single point with a search for lower electronic states, magnetic ones included. The values in optB88-vdW and rev-vdW-DF2 are such single points on r²SCAN+rVV10's structures, and not those methods' own minima or saddles.", "search": "The structures were proposed by the potential PET-MAD (PET-MAD-S 1.6, learned from r²SCAN without spin), with D3(BJ) added. For binding, the whole precursor was dropped on the layer from up to 30 starts, and the lowest were briefly annealed with the layer. A reaction's own start counts as bound too, unless the potential's way in to it has a hump that would hinder it. A lower start behind such a hump is noted, or listed as a reaction if it binds by over 1.8 eV. Each search's energies count from the lowest, in DFT, of a few forms of the layer alone, among them any lower one that it had itself made. These reactions were searched, unless a note says otherwise: the sort that is fastest on the clean face and up to two others, at the roomiest places that the layer leaves, and the likeliest of a few sorts of attack on the inhibitor. For each, the precursor was lowered into the layer from up to 30 starts, held with its bonds half made, and annealed. The lowest structures were climbed to saddles, or scanned along those bonds. Where the top was low, the precursor was also drawn back out by stages, to look for a higher point on its way in. DFT then converged the best path's top and its products, but didn't follow the path between them. A saddle has a negative curvature in DFT along the reacting bonds, and may have soft unstable motions besides. Where none was reached, the top is a structure that springs held, without the springs' energy, which can lie above or below the true saddle. Where the way in has a top too, the values are for the one whose free energy at 500 K is estimated to be higher, and each rate takes whichever is higher by its own method and temperature. A second learned potential also annealed some of the best structures, and its structure is used where DFT found that clearly lower. A lower pose or path, or another reaction altogether, may exist.", "states": "All of these are r²SCAN+rVV10's, unless a key names another method. An atom's number is its place in the cell, and a bonded neighbour is any atom within about 1.3 times the sum of the covalent radii, which at a saddle can be a mere contact. Energies count from the surface before the step, with any arriving gas far away. The dipole is the whole cell's, and is positive where its positive end is on top. The room above a site is the mean distance to the inhibitors' nearest heavy atom from points 1.5, 3 and 4.5 Å above it, each counted up to 6 Å. Positions are those of the precursor and the atoms that hold it, with the vacuum along +z.", "rates": "Rates are by transition-state theory, from each named method's energies on r²SCAN+rVV10's structures, with a value for each temperature. The spread is the range of the methods' logarithms. rev-vdW-DF2 and optB88-vdW are close kin, so their agreement shows little. Gases are ideal, with their translation, rigid rotation, symmetry number and spin. Estimated vibrations come from a rule of ours, which turns a gas's rigid motions into soft vibrations and is fitted to calculated ones, so their prefactors are only typical ones. On 919 calculated states, most of them outside that fit, it misses the free energy's thermal part by 12% on average (about 13-fold in a rate at 280 °C), and by far more with bulky ligands, so it's shifted to match a like calculated state where there is one. For a bulky precursor that is bonded or reacting on an insulator's layer, that shift instead comes from fits of ours to how tightly its structure is held, made on about 4,000 calculated states. With each face left out in turn, they miss those states' thermal part by 5% on average (about threefold in a rate at 250 °C). They're less sure in the most crowded states, and at a top that is no saddle. On a conductor's layer the same fits are used, and are less sure, since they were made on insulators. They're corrected there by half of their mean miss on the clean face, for that precursor or else for others. Every site is taken to cover 0.2 nm², to match the calculated one, to ignore its neighbours and to trap each molecule that strikes it while it's empty. Desorption follows from that by detailed balance. “At once” marks a constant over kT/h, about 10¹³ s⁻¹, where this theory fails and no spread is given. A reaction's rate is how fast an unreacted site is converted for good, if that were its only reaction. A product can fall back until its by-product leaves, or until a further step uses it up, which is assumed to take a second. Only the time that a site spends unreacted is counted, so a rate can exceed that step's. An H atom that splits off an arriving molecule on a metal is assumed not to return. The rate includes the wait for a molecule, so it can't exceed the collisions, and methods that all reach that limit may still differ on the barrier. Tunnelling, other conformers and a weakly bound molecule's free gliding are left out, so the spread isn't the whole error. These are single steps on an ideal face, and not rates of growth."}, "known_errors": ["This method's transition states missed our check against measurements: r²SCAN+rVV10 put 18 of 19, mostly of small molecules on silicon and metals, lower against the gas than experiments do, and was off by 0.38 eV on average (76% of their mean size, or 3.7 decades in a rate at 250 °C), and rev-vdW-DF2 by 0.30 eV (59%). A second check judged r²SCAN+rVV10's mean errors by pass marks that we fixed beforehand. Its measurements are mostly of small molecules, and its desorptions mostly of weakly bound ones, near 200 K. The 55 free-energy barriers to desorption from metals were 22% off, mostly too high, which passes, but is no better than guessing one value for all (rev-vdW-DF2 was 30% off, mostly too low, and misses). Without Au and Ag r²SCAN+rVV10's error is 32%, which would miss. The 31 on bare oxides and graphite were 18% off, which passes (rev-vdW-DF2 was 29% off, and misses). The 20 prefactors of desorption were 1.5 decades off, mostly too high, which only just passes, but is no better than guessing one value for all. The 16 free-energy barriers to a first reaction on metals were 26% off, mostly too low, which misses (rev-vdW-DF2 was 26% off, mostly too low, and misses). The 14 free-energy barriers to a layer's decomposition on metals were 51% off, mostly too high, which misses, and is no better than guessing one value for all (rev-vdW-DF2 was 50% off, and misses). The worst was four times too high, in a perfect layer that left its fragments no free site, and 3 more layers gave no value. The 10 chances that a precursor reacts at a collision were 4.2 decades off, too high in 8, which misses, and is no better than guessing one value for all (rev-vdW-DF2 was 4.0 decades off, too high in 8, and misses). About half of those references are our estimates from the dose that saturates a face, whereas the calculation is for its best site. The 12 chances that H₂ or CH₄ reacts at a collision with a metal were 1.6 decades off, too high in 12, which passes (rev-vdW-DF2 was 1.0 decades off, too high in 10, and passes). The 43 full layers' densities were 27% off, which misses. On metals the outcome was right for 42 of 43 molecules that react on heating, and 18 of 27 that leave whole, which misses. Another 5 of its slowest cases hadn't ended. No rate was checked for a precursor of Mo, Ru or Hf, on a native oxide, or for any precursor on a layer.", "The layer is one packing in a small periodic cell, on an ideal slab, and a missing molecule repeats in every cell. A real layer has a range of gaps, and boundaries and dirt, and can spread aside to make room. A co-reactant can also change it, as by hydrolysing a silane's remaining ligands. So these numbers don't say whether a real film grows. No barrier in a layer has been checked against a measurement.", "Forty cases on layers were searched again, from another seed and with twice the effort. In r²SCAN+rVV10, 76 bound states moved by 0.06 eV on average (5% of the binding), and three were lower by 0.2 to 0.9 eV. 126 reactions' tops moved by 0.15 eV (13% of their mean distance from the gas's level): 12 were lower by 0.2 to 1.3 eV, and 14 higher by 0.2 to 1.0. So the fastest rate at 250 °C moved over a hundredfold on 17 of 75 faces. Both searches share their potentials and their rules for sites, and can miss the same path.", "Outside the rates, energies are electronic ones, extrapolated to no smearing, with no zero-point, thermal or entropy terms and no spin–orbit coupling. They hold for this slab and coverage, and the slab's size wasn't varied for this case.", "These are calculated steps on ideal slabs, and no forecast of whether or where a film grows, even where the methods agree. A rule that we built on such steps called 22 of 50 published cases of selective deposition rightly (44%), where always saying “no selectivity” gets 25."], "on_the_full_layer": {"the_layer_alone": {"room_above_the_roomiest_site_Å": 2.1, "work_function_eV": 3.73, "dipole_e_Å": 1.19}, "binding": {"value": {"quantity": "adsorption energy of the whole precursor, which is negative where it binds", "eV": {"r²SCAN+rVV10": -0.72, "optB88-vdW": -0.83, "rev-vdW-DF2": -0.61}, "agreement": "The slab's 3 methods with dispersion agree on the sign, and span 0.22 eV, or 31% of r²SCAN+rVV10's value."}, "held_by": "no bond or hydrogen bond, going by distances", "shortest_distances_Å": {"its H to an inhibitor's O": 2.51}, "height_of_its_Ru_above_the_undisturbed_layer's_highest_heavy_atom_Å": 2.3, "bader_charge_of_the_bound_molecule_e": 0.02}, "reactions": [{"sort": "scission of one of its C–H bonds", "equation": "RuCp₂ → C₁₀H₉Ru* + H*, by C–H scission"}, {"sort": "an attack at the O that anchors the inhibitor, with a ligand going to the face's Ru", "equation": "[C₄H₇O]* + RuCp₂ → C₅H₅* + [C₄H₇O]Ru(C₅H₅)*", "outcome": "Its products didn't keep their bonds as DFT relaxed them."}], "rates": {"celsius": [150, 250, 350], "gas_pressure_Pa": 10, "log10_collisions_with_a_site_per_second": [4.2, 4.2, 4.1], "the_whole_molecule": {"vibrations": "estimated", "entropy_of_adsorption_J_per_mol_K_at_250_C_and_1_bar": -160, "desorption": {"log10_prefactor_per_second_at_250_C": 16.3, "arrhenius_activation_energy_eV_at_250_C": {"r²SCAN+rVV10": 0.61, "rev-vdW-DF2": 0.5, "optB88-vdW": 0.71}, "log10_rate_constant_per_second": {"r²SCAN+rVV10": [9.0, 10.4, 11.4], "rev-vdW-DF2": [10.3, 11.5, 12.2], "optB88-vdW": [7.8, 9.4, 10.5], "spread": [2.5, 2.1, 1.7]}}, "log10_share_of_sites_taken_if_it_did_not_react": {"r²SCAN+rVV10": [-4.8, -6.2, -7.2], "rev-vdW-DF2": [-6.1, -7.3, -8.1], "optB88-vdW": [-3.5, -5.2, -6.4], "spread": [2.6, 2.1, 1.7]}}, "reactions": [{"equation": "RuCp₂ → C₁₀H₉Ru* + H*, by C–H scission"}]}}, "on_the_layer_with_one_molecule_missing": {"the_layer_alone": {"room_above_the_roomiest_site_Å": 3.1, "work_function_eV": 3.7, "dipole_e_Å": 1.22}, "binding": {"value": {"quantity": "adsorption energy of the whole precursor, which is negative where it binds", "eV": {"r²SCAN+rVV10": -0.89, "optB88-vdW": -1.02, "rev-vdW-DF2": -0.78}, "agreement": "The slab's 3 methods with dispersion agree on the sign, and span 0.24 eV, or 27% of r²SCAN+rVV10's value."}, "held_by": "no bond or hydrogen bond, going by distances", "shortest_distances_Å": {"its H to the face's Ru": 3.01}, "height_of_its_Ru_above_the_undisturbed_layer's_highest_heavy_atom_Å": 1.2, "bader_charge_of_the_bound_molecule_e": 0.0}, "reactions": [{"sort": "scission of one of its C–H bonds", "equation": "RuCp₂ → C₁₀H₉Ru* + H*, by C–H scission"}, {"sort": "an attack at the O that anchors the inhibitor, with a ligand going to the face's Ru", "equation": "[C₄H₇O]* + RuCp₂ → C₅H₅* + [C₄H₇O]Ru(C₅H₅)*", "outcome": "Its products didn't keep their bonds as DFT relaxed them."}], "rates": {"celsius": [150, 250, 350], "gas_pressure_Pa": 10, "log10_collisions_with_a_site_per_second": [4.2, 4.2, 4.1], "the_whole_molecule": {"vibrations": "estimated", "entropy_of_adsorption_J_per_mol_K_at_250_C_and_1_bar": -160, "desorption": {"log10_prefactor_per_second_at_250_C": 16.3, "arrhenius_activation_energy_eV_at_250_C": {"r²SCAN+rVV10": 0.78, "rev-vdW-DF2": 0.67, "optB88-vdW": 0.91}, "log10_rate_constant_per_second": {"r²SCAN+rVV10": [7.0, 8.8, 10.0], "rev-vdW-DF2": [8.3, 9.8, 10.9], "optB88-vdW": [5.4, 7.5, 8.9], "spread": [2.9, 2.3, 2.0]}}, "log10_share_of_sites_taken_if_it_did_not_react": {"r²SCAN+rVV10": [-2.8, -4.6, -5.9], "rev-vdW-DF2": [-4.1, -5.7, -6.7], "optB88-vdW": [-1.2, -3.4, -4.8], "spread": [2.9, 2.3, 1.9]}}, "reactions": [{"equation": "RuCp₂ → C₁₀H₉Ru* + H*, by C–H scission"}]}}, "run_times": ["annealing of the layer with the learned potential PET-MAD and D3(BJ), 2 runs (160 to 172 atoms): 555 to 1,601 s each on 16 vCPUs (AMD EPYC).", "search for the precursor's poses on the layer with the learned potential PET-MAD and D3(BJ), 2 runs (181 to 193 atoms): 957 to 1,083 s each on 16 vCPUs (AMD EPYC).", "search for the precursor's reaction in the layer with the learned potential PET-MAD and D3(BJ), 4 runs (181 to 193 atoms): 3,254 to 4,069 s each on 16 vCPUs (AMD EPYC).", "r²SCAN+rVV10 relaxation of a molecule in the DFT code, with the learned potential PET-MAD choosing the steps (21 atoms): 28 s on 8 vCPUs (AMD EPYC).", "r²SCAN+rVV10 single point of a molecule in the DFT code, with a search for lower electronic states (21 atoms): 63 s on 8 vCPUs (AMD EPYC).", "r²SCAN+rVV10 relaxation, with the learned potential PET-MAD choosing the steps, 14 runs (160 to 193 atoms): 86 to 1,134 s each on 16 vCPUs (AMD EPYC, Intel Xeon).", "anneals by molecular dynamics, and relaxations with a learned potential, and not DFT, 6 runs (181 to 193 atoms): 148 to 196 s each on one shared H100.", "r²SCAN+rVV10 single point, with a search for lower electronic states, 8 runs (160 to 193 atoms): 1,727 to 3,922 s each on 16 vCPUs (AMD EPYC, Intel Xeon).", "r²SCAN+rVV10 search for a saddle in the DFT code, with the learned potential PET-MAD choosing the steps, 3 runs (181 to 193 atoms): 407 to 626 s each on 16 vCPUs (AMD EPYC, Intel Xeon).", "rev-vdW-DF2 single point, with a search for lower electronic states, 8 runs (160 to 193 atoms): 889 to 3,085 s each on 16 vCPUs (AMD EPYC, Intel Xeon).", "optB88-vdW single point, with a search for lower electronic states, 8 runs (160 to 193 atoms): 1,008 to 3,108 s each on 16 vCPUs (AMD EPYC, Intel Xeon).", "rev-vdW-DF2 single point of a molecule in the DFT code, with a search for lower electronic states (21 atoms): 24 s on 8 vCPUs (AMD EPYC).", "optB88-vdW single point of a molecule in the DFT code, with a search for lower electronic states (21 atoms): 28 s on 8 vCPUs (AMD EPYC)."]}